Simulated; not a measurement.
{"formula": "V2WSi6", "space_group": "C222", "property": "magnetic ground state among collinear orders", "method": {"name": "r²SCAN", "program": "dft", "known_error": "On metals of V to Ni other than oxides and halides in our tests, it told rightly whether a magnet has a net moment or is an antiferromagnet in 82 of 96, made strong magnets' net moments 14% too large on average, and gave moments to 13 of 22 that have no magnetic order. Its competing phases and elements may have used any of our builds. Put on one zero, their energies agreed within 0.13 meV per atom in nine of ten, but about one magnetic run in fifty ended in another state."}, "notes": ["The moments are spins alone, and a site's is that within a sphere whose radius is about 0.4 of its atom's shortest bond.", "The values with spin–orbit coupling rest on a further run, with no atom moved and the spins started along c. All the others leave it out.", "Plain r²SCAN's moments in the antiferromagnetic metals that we tested were about right where the measured ones are large, but 1 to 2 μB too high where those are about 2 μB or less. Plain r²SCAN also gives moments, small or large, to many metals that have no magnetic order."], "caution": "Some of these results are doubtful; see the notes after them.", "structure": {"cell": {"a": 4.579, "b": 7.903, "c": 6.371}, "sites": [["V", "4k", 0.25, 0.25, 0.6677], ["W", "2a", 0, 0, 0], ["Si", "4g", 0, 0.3362, 0], ["Si", "8l", 0.239, 0.4173, 0.3381]], "relaxed_in": "r²SCAN", "starting_structure": "a calculated one, made by putting other elements into a structure from the Materials Project or the Crystallography Open Database and relaxing it with the learned potential PET-OMat"}, "values": {"magnetic_order": "antiferromagnetic", "kind_of_order_is_decided_in_this_method": false, "net_moment_μB_per_formula_unit": 0.0, "site_moments_μB": {"V": [0.19, -0.19]}, "with_spin_orbit": {"sizes_of_spin_moments_μB": {"V": 0.22}}, "without_it_on_the_same_k_points": {"sizes_of_spin_moments_μB": {"V": 0.23}}, "list_of_orders": [{"order": "the ground state's order (spins opposed in all of the V–V pairs at 4.49 Å)", "energy_meV_per_magnetic_atom": -1.9}, {"order": "no moments", "energy_meV_per_magnetic_atom": 0}]}, "ground_state": {"method": "r²SCAN", "program": "dft", "energy_above_hull_meV_per_atom": 11}, "notes_on_the_results": {"notes": ["By their coarse meshes of k-points, the list's energies can be several meV off.", "The magnetic order is undecided, since the lowest states are too close to rank with confidence. The values are for one of them. Spins are parallel out to 3.13 Å, and opposed in all of the V–V pairs at 4.49 Å and in 2/3 at 4.57 Å. The spins form alternating (010) layers, 4.0 Å apart. Only some starts reach its moments, and DFT often gives such a metal moments that the real one lacks, so this one's may not be real.", "This is the lowest state found from ten collinear starts. The list's distances and energies, per V, are from rougher runs with fewer k-points, on the structure relaxed from parallel spins. With the full k-points, and relaxed only where that promised a gain, this state lies 1.0 meV per V below the state without moments. Relaxing this order promised next to no gain, so its structure is the one to which the parallel start relaxed."]}}